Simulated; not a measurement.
{"formula": "Tl2TeBr6", "space_group": "Fm-3m", "property": "relaxed structure and ground state", "method": {"name": "revPBE+D3", "program": "dft", "in_general": "The crystal is relaxed with density functional theory in a plane-wave PAW code, using revPBE+D3, with spin. That is revPBE, a GGA functional, with the D3(BJ) correction for dispersion forces. DFT starts from a learned potential's guess (PET-MAD or PET-OMat) where that lies near the starting structure, and from the starting structure too where the guess goes far. A few collinear magnetic orders are tried wherever a moment survives, and the relaxation keeps the starting symmetry unless such an order lowers it. All this is at 0 K, for perfectly ordered crystals, without zero-point energy, spin–orbit coupling or a Hubbard U.", "caveats": ["Spin–orbit coupling, which is left out, may narrow this gap. In our tests on 202 insulators with thallium, pooled over methods from PBE and r²SCAN to hybrids and G₀W₀, it took 0.15 eV off the gap in the median, and up to 1.0."]}, "caution": "Some of these results are doubtful; see the notes after them.", "values": {"volume_Å3_per_atom": 34.74, "density_g_per_cm3": 5.39, "formation_energy_eV_per_atom": -0.712, "band_gap_eV": 1.94, "least_direct_gap_eV": 2.16, "magnetic_order": "none"}, "structure": {"cell": {"a": 10.774}, "sites": [["Tl", "8c", 0.25, 0.25, 0.25], ["Te", "4a", 0, 0, 0], ["Br", "24e", 0.2526, 0, 0]], "relaxed_in": "revPBE+D3", "starting_structure": "a measured one from the Crystallography Open Database", "before_relaxation": {"space_group": "P4/mnc", "cell": {"a": 7.468, "c": 10.682}, "sites": [["Tl", "4d", 0, 0.5, 0.25], ["Te", "2a", 0, 0, 0], ["Br", "4e", 0, 0, 0.255], ["Br", "8h", 0.2292, 0.2883, 0]]}}, "measured": ["The calculation began from the structure of COD 1533512 (Journal of Alloys and Compounds 367, 115, 2004)."], "notes_on_the_results": {"notes": ["Relaxed Tl₂TeBr₆: space group Fm-3m, 9 atoms in the primitive cell, 34.74 Å³ per atom, 5.39 g/cm³", "The crystal began in space group P4/mnc with 18 atoms in the primitive cell, and ended within 0.03 Å of this higher symmetry.", "Neighbours: Tl has 12 Br at 3.81 Å [TlBr₁₂ cuboctahedron]. Te has 6 Br at 2.72 Å [TeBr₆ octahedron]. Br has 1 Te at 2.72 Å and 4 Tl at 3.81 Å.", "DFT ends in this structure both from the starting structure and from a learned potential's guess.", "Formation energy: −0.712 eV per atom, from hcp Tl (space group P6_3/mmc), trigonal Te (space group P3_121) and solid Br₂ (space group Cmce).", "D3's coefficients for Tl aren't steady in this crystal. As its lengths go from 85% to 102%, their change moves D3's energy by 154 meV per atom, by the program s-dftd3. In our tests of HSE06+D3, crystals in which it moved by over 8 meV per atom typically came out 2% larger in volume than in r²SCAN+rVV10, and others 3% smaller. So this cell and its energy may be false.", "Magnetism: no moments survive from a start with parallel spins.", "Band gap (revPBE+D3): 1.94 eV, indirect, from X to L. The least direct gap is 2.16 eV, at L. Spin–orbit coupling, which is left out, may narrow this gap. In our tests on 202 insulators with thallium, pooled over methods from PBE and r²SCAN to hybrids and G₀W₀, it took 0.15 eV off the gap in the median, and up to 1.0."], "on_the_method": {"caveats": ["D3's coefficients for Tl aren't steady in this crystal. As its lengths go from 85% to 102%, their change moves D3's energy by 154 meV per atom, by the program s-dftd3. In our tests of HSE06+D3, crystals in which it moved by over 8 meV per atom typically came out 2% larger in volume than in r²SCAN+rVV10, and others 3% smaller. So this cell and its energy may be false.", "D3's coefficients change steeply with this crystal's size, which may have given it a false cell, energy, modulus or magnetic order."]}}, "run_times": {"this_calculation": ["revPBE+D3 single point, 3 runs (spin-polarised): from 10 s (9 atoms, 3×3×3 k-mesh) to 20 s (18 atoms, 3×3×3 k-mesh) on 4 vCPUs (Intel Xeon), summing to 50 s.", "revPBE+D3 relaxation, 6 runs: from 11 s (9 atoms, 3×3×3 k-mesh, 3 steps) to 40 s (18 atoms, 18 k-points, 13 steps) on 4 vCPUs (Intel Xeon), summing to 1.8 min.", "revPBE+D3 relaxation (18 atoms, 64 k-points, 2 steps): 8 s on 16 vCPUs (Intel Xeon).", "revPBE+D3 single point with band energies, 2 runs (9 atoms, 3×3×3 k-mesh): 10 s (bands at 22 k-points) and 10 s (bands at 6 k-points) on 4 vCPUs (Intel Xeon).", "s-dftd3, D3 dispersion energies at several volumes (9 atoms): 1 s on 4 vCPUs (AMD EPYC).", "Together these used 14 vCPU-minutes."]}}